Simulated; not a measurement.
{"formula": "FeCoRh6", "space_group": "P4/mmm", "property": "magnetic moments under pressure", "method": {"name": "r²SCAN, from cells of slightly less and more volume with the shape and atoms relaxed, at 0 K", "program": "dft", "known_error": "In our tests of r²SCAN on three strongly magnetic metals, the net moment's fall with pressure was within 12% of the measured one in two of them, but three times too small in YFe₂, and in 29 crystals whose d ln m/d ln V was 1 or more, another meta-GGA found no magnetic order in half, and typically differed by a factor of two in the rest."}, "notes": ["The remaining notes are on the crystal's structure and ground state.", "r²SCAN puts the magnetic metals Cr, Fe and Co too low in energy beside many of their compounds, so one that has been made can seem unstable, most of all where that element is among its competing phases.", "r²SCAN can give a metal moments that are too large, or that the real one lacks, and can choose the wrong order."], "structure": {"cell": {"a": 3.768, "c": 7.544}, "sites": [["Fe", "1a", 0, 0, 0], ["Co", "1b", 0, 0, 0.5], ["Rh", "1c", 0.5, 0.5, 0], ["Rh", "1d", 0.5, 0.5, 0.5], ["Rh", "4i", 0, 0.5, 0.2527]], "relaxed_in": "r²SCAN", "starting_structure": "a calculated one from the Alexandria database"}, "values": {"log_moment_slope_with_log_volume": 0.71, "hydrostatic_bulk_modulus_GPa": 248}, "ground_state": {"method": "r²SCAN", "program": "dft", "energy_above_hull_meV_per_atom": 29, "magnetic_order": "ferromagnetic"}, "notes_on_the_results": {"notes": ["With 2% less and more volume (steps of 0.02 in ln V), and the shape and atoms relaxed, in the same magnetic order, the pressure changes by +5.22 and −4.72 GPa, which is a bulk modulus of 248 GPa. Each 1% of volume changes a by 0.33% and c by 0.34%.", "The integral of the spin density's size, which is 1.11 μB per atom, changes by −1.39% when squeezed and by +1.44% when stretched, so d ln m/d ln V is 0.71. The net moment changes by −0.104 and +0.110 μB per formula unit."]}, "run_times": {"this_property": ["r²SCAN relaxation in a fixed cell, 5 runs (8 atoms, 800 k-points, spin-polarised): from 10 s (1 step) to 32 s (3 steps) on 16 vCPUs, summing to 2.0 min."]}}